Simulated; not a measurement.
{"formula": "AgSeO4", "space_group": "P2_1/c", "property": "relaxed structure and formation energy", "method": {"name": "r²SCAN+rVV10", "program": "dft", "known_error": "On layered crystals in our tests, it missed measured formation enthalpies by 0.08 eV per atom and volumes by 1.9% on average. Its competing phases and elements may have used any of our builds. Put on one zero, their energies agreed within 0.13 meV per atom in nine of ten, but about one magnetic run in fifty ended in another state."}, "notes": ["The hull is built from a list of measured and predicted phases of these elements, in the same method. Most of those were relaxed by a learned potential and then loosely by DFT, which in a few left the potential's cell as it was.", "In our tests the cohesive energies of 22 transition metals missed by 0.4 eV per atom on average, and a compound carries its elements' errors in proportion.", "A label such as O1 counts that element's sites, in the structure's order.", "The formation energy is relative to fcc Ag, trigonal Se and O₂ molecules.", "Its gap is called direct or indirect in the zone of the magnetic cell, which is twice as large as the crystal's primitive cell and folds its bands.", "Without a U, the gap in r²SCAN+rVV10 of a compound with moments on an open d shell can be several times too narrow.", "r²SCAN+rVV10 can choose the wrong magnetic order, or give one to a crystal that really has none."], "values": {"formation_energy_eV_per_atom": -0.468, "energy_above_hull_meV_per_atom": 60, "cohesive_energy_eV_per_atom": 3.35, "band_gap_eV": 0.41, "gap_is_direct": false, "least_direct_gap_eV": 0.48, "density_g_per_cm3": 5.42, "volume_Å3_per_atom": 12.81, "magnetic_order": "antiferromagnetic", "kind_of_order_is_decided_in_this_method": true, "net_moment_μB_per_formula_unit": 0.0, "dimensions_of_bonding": 2, "is_polar": false, "nearest_neighbours_Å": {"Se–O": 1.63, "Ag–O": 2.11}, "neighbours": {"Ag": "6 O at 2.11 to 2.56 Å [AgO₆ octahedron, uneven bonds, angles 62 to 108°]", "Se": "4 O at 1.63 to 1.69 Å [SeO₄ tetrahedron, angles 99 to 121°]", "O1": "1 Se at 1.63 Å and 1 Ag at 2.44 Å (Se–O–Ag 112°)", "O2": "1 Se at 1.69 Å and 2 Ag at 2.13 and 2.43 Å", "O3": "1 Se at 1.67 Å and 2 Ag at 2.11 and 2.56 Å", "O4": "1 Se at 1.64 Å and 1 Ag at 2.31 Å (Se–O–Ag 116°)"}, "lowest_mixture_of_other_formulas": [{"formula": "Ag2SeO4", "space_group": "Fddd", "share_of_atoms": 0.583, "formation_energy_eV_per_atom": -0.563, "structure_is_from": "the Materials Project"}, {"formula": "SeO2", "space_group": "P4_2/mbc", "share_of_atoms": 0.25, "formation_energy_eV_per_atom": -0.753, "structure_is_from": "the Materials Project"}, {"formula": "O2", "space_group": "C2/m", "share_of_atoms": 0.167, "formation_energy_eV_per_atom": -0.068, "structure_is_from": "the Materials Project"}], "energy_above_that_mixture_meV_per_atom": 60}, "structure": {"cell": {"a": 4.749, "b": 4.674, "c": 13.853, "beta": 90.89}, "sites": [["Ag", "4e", 0.2432, 0.0213, 0.3451], ["Se", "4e", 0.2561, 0.0157, 0.1123], ["O", "4e", 0.0651, 0.2449, 0.0513], ["O", "4e", 0.0479, 0.6501, 0.6925], ["O", "4e", 0.4673, 0.1954, 0.1889], ["O", "4e", 0.4413, 0.7321, 0.5578]], "relaxed_in": "r²SCAN+rVV10", "before_relaxation": {"source": "a calculated one from the Alexandria database", "space_group": "P2_1/c", "cell": {"a": 4.761, "b": 4.775, "c": 16.209, "beta": 90.03}, "sites": [["Ag", "4e", 0.2469, 0.0186, 0.3313], ["Se", "4e", 0.2544, 0.015, 0.1267], ["O", "4e", 0.0466, 0.2253, 0.0728], ["O", "4e", 0.0592, 0.6689, 0.6979], ["O", "4e", 0.4463, 0.2061, 0.1964], ["O", "4e", 0.4636, 0.7049, 0.5759]]}}, "notes_on_the_results": {"notes": ["DFT reaches this structure both by itself and after a learned potential has taken the relaxation's first steps. No distortion of lower symmetry was looked for, except any that an order of spins or orbitals brings, so the crystal may be unstable against one.", "Through its 6 O, Ag shares an edge with 1 Se, and corners with 4 Ag (Ag–O–Ag 134°) and 4 Se. Through its 4 O, Se shares an edge with 1 Ag, and corners with 4 Ag.", "The strongest bonds, judged by their lengths, form layers, and the shortest contact between those is O–O at 2.76 Å.", "Another structure of this formula, one built by analogy with a form of CuSeO₄, in space group Pnma, lies 39 meV per atom below the crystal. That structure has a formation energy of −0.508 eV per atom and 14.3 Å³ per atom, and is listed with 24 atoms in its primitive cell. On its own mesh of k-points, that structure's gap is 0.5 eV in r²SCAN+rVV10 (a full calculation may find another magnetic order, and a gap that differs by about 1 eV)."]}, "run_times": {"relaxation_and_ground_state": ["The learned potential PET-MAD, first guess at the structure, which DFT may not use (24 atoms): 16 s on 4 vCPUs (AMD EPYC).", "r²SCAN+rVV10 single point, 23 runs: from 8 s (24 atoms, 72 k-points, spin-polarised, light settings) to 3.8 min (24 atoms, 100 k-points, spin-polarised, light settings) on 16 vCPUs, summing to 14 min.", "r²SCAN+rVV10 relaxation, 25 runs: from 19 s (24 atoms, 120 k-points, 3 steps) to 3.0 min (48 atoms, 36 k-points, spin-polarised, 10 steps) on 16 vCPUs, summing to 30 min.", "r²SCAN+rVV10 single point with band energies, 4 runs (48 atoms, 64 k-points, spin-polarised): from 27 s (bands at 15 k-points) to 1.9 min (bands at 81 k-points) on 16 vCPUs, summing to 5.5 min.", "Together these used 13 vCPU-hours."]}}